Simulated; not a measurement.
{"formula": "Ca2Ta2O7", "space_group": "C2", "property": "the electronic and static permittivities, Born charges and optical vibrations at Γ", "method": {"name": "the dielectric response, starting from the crystal as relaxed in r²SCAN+D4", "program": "our DFT code", "run_in": "r²SCAN+D4", "as_run": ["Our DFT code calculated the response to a field by perturbation theory in r²SCAN, and the vibrations at Γ from displacements in r²SCAN+D4, for the relaxed crystal."], "by_quantity": ["birefringence: r²SCAN, of the electrons alone, at long wavelengths; in size", "electronic permittivity: r²SCAN", "refractive index: r²SCAN, of the electrons alone, at long wavelengths"], "in_general": "Perturbation theory gives the electronic permittivity and, except in most magnets, the Born charges. Where it can't take the ground state's functional, another stands in. Harmonic vibrations give the ions' part. Against measurements, r²SCAN's electronic permittivity was typically 5% off (HSE06's 2%), at worst 31% high or 66% low, and the top frequency 3%. Across 120 crystals, r²SCAN's static permittivity was typically 4% off below 20, and 21% above. Our DFT code gives the electrons' response and force constants. A repeat uses VASP. Our own scripts take slopes where runs give only forces or Berry phases, impose symmetry and sum rules, find the modes, and apply Gonze and Lee's formulas."}, "notes": ["Our DFT code calculated the response to a field by perturbation theory in r²SCAN, and the vibrations at Γ from displacements in r²SCAN+D4, for the relaxed crystal."], "caution": "Some of these results are doubtful; see the notes after them.", "structure": {"cell": {"a": 12.694, "b": 7.363, "c": 42.423, "beta": 95.69}, "sites": [["Ca", "2a", 0, 0, 0], ["Ca", "2b", 0, 0.0186, 0.5], ["Ca", "4c", 0.0286, 0.2945, 0.3563], ["Ca", "4c", 0.0694, 0.7907, 0.9269], ["Ca", "4c", 0.0745, 0.0329, 0.7155], ["Ca", "4c", 0.1048, 0.7536, 0.5675], ["Ca", "4c", 0.1018, 0.2636, 0.5716], ["Ca", "4c", 0.1242, 0.5145, 0.8599], ["Ca", "4c", 0.1277, 0.282, 0.1396], ["Ca", "4c", 0.1225, 0.7908, 0.1433], ["Ca", "4c", 0.1496, 0.5241, 0.426], ["Ca", "4c", 0.175, 0.7737, 0.2879], ["Ca", "4c", 0.1837, 0.2729, 0.7878], ["Ca", "4c", 0.193, 0.2641, 0.2919], ["Ca", "4c", 0.2466, 0.2444, 0.0031], ["Ta", "2a", 0, 0.5429, 0], ["Ta", "2b", 0, 0.5136, 0.5], ["Ta", "4c", 0.0365, 0.7735, 0.3559], ["Ta", "4c", 0.0616, 0.2654, 0.9307], ["Ta", "4c", 0.0606, 0.5293, 0.2105], ["Ta", "4c", 0.0654, 0.0287, 0.2186], ["Ta", "4c", 0.0703, 0.5023, 0.7165], ["Ta", "4c", 0.1179, 0.0199, 0.8556], ["Ta", "4c", 0.1301, 0.0343, 0.4281], ["Ta", "4c", 0.187, 0.7783, 0.784], ["Ta", "4c", 0.1889, 0.0126, 0.0705], ["Ta", "4c", 0.1882, 0.5154, 0.0716], ["Ta", "4c", 0.2112, 0.019, 0.6417], ["Ta", "4c", 0.2116, 0.5215, 0.641], ["Ta", "4c", 0.2485, 0.7666, 0.498], ["O", "4c", 0.0025, 0.7075, 0.3119], ["O", "4c", 0.0032, 0.5148, 0.4534], ["O", "4c", 0.0045, 0.0132, 0.4493], ["O", "4c", 0.0152, 0.312, 0.3042], ["O", "4c", 0.0177, 0.0292, 0.1702], ["O", "4c", 0.0185, 0.2797, 0.2162], ["O", "4c", 0.0359, 0.0607, 0.0626], ["O", "4c", 0.0425, 0.5683, 0.2577], ["O", "4c", 0.0573, 0.4207, 0.0852], ["O", "4c", 0.0565, 0.191, 0.8849], ["O", "4c", 0.0593, 0.7998, 0.875], ["O", "4c", 0.0593, 0.9783, 0.6487], ["O", "4c", 0.0606, 0.3254, 0.9752], ["O", "4c", 0.0608, 0.5163, 0.1653], ["O", "4c", 0.0652, 0.7266, 0.9772], ["O", "4c", 0.0646, 0.5961, 0.629], ["O", "4c", 0.0678, 0.2401, 0.4065], ["O", "4c", 0.0734, 0.8286, 0.4016], ["O", "4c", 0.0821, 0.9761, 0.7738], ["O", "4c", 0.0926, 0.5821, 0.7964], ["O", "4c", 0.1, 0.0269, 0.2636], ["O", "4c", 0.1024, 0.3111, 0.5078], ["O", "4c", 0.1019, 0.7182, 0.5069], ["O", "4c", 0.1172, 0.781, 0.2102], ["O", "4c", 0.1375, 0.5191, 0.0259], ["O", "4c", 0.1394, 0.7587, 0.0792], ["O", "4c", 0.1401, 0.571, 0.3637], ["O", "4c", 0.1488, 0.9284, 0.3422], ["O", "4c", 0.1554, 0.4631, 0.9212], ["O", "4c", 0.1594, 0.2708, 0.6341], ["O", "4c", 0.158, 0.3154, 0.7363], ["O", "4c", 0.1605, 0.7159, 0.7384], ["O", "4c", 0.1738, 0.0884, 0.9425], ["O", "4c", 0.1818, 0.5183, 0.6859], ["O", "4c", 0.1842, 0.9743, 0.0243], ["O", "4c", 0.1889, 0.237, 0.8397], ["O", "4c", 0.1881, 0.9881, 0.5954], ["O", "4c", 0.1959, 0.8537, 0.8288], ["O", "4c", 0.1957, 0.042, 0.1172], ["O", "4c", 0.203, 0.1007, 0.2063], ["O", "4c", 0.2077, 0.4606, 0.2249], ["O", "4c", 0.2134, 0.2058, 0.4561], ["O", "4c", 0.2103, 0.8197, 0.4535], ["O", "4c", 0.226, 0.0137, 0.5137], ["O", "4c", 0.2324, 0.0391, 0.6887], ["O", "4c", 0.2325, 0.2667, 0.3511], ["O", "4c", 0.2343, 0.5315, 0.5959], ["O", "4c", 0.236, 0.2607, 0.0621], ["O", "4c", 0.2488, 0.4866, 0.1146]], "relaxed_in": "r²SCAN+D4", "starting_structure": "a measured one from the Crystallography Open Database"}, "values": {"electronic_permittivity": "4.3 (in r²SCAN)", "static_permittivity": null, "refractive_index": "2.074 (in r²SCAN)", "birefringence": "0.012 (in r²SCAN)", "lowest_optical_vibration_at_Γ_in_cm⁻¹": -38, "highest_vibration_at_Γ_without_the_longitudinal_shift_in_cm⁻¹": 937, "highest_vibration_at_Γ_with_the_longitudinal_shift_in_cm⁻¹": 937}, "notes_on_the_results": {"notes": ["Electronic permittivity ε∞, with the ions held: 4.31 along b, and from 4.27 to 4.32 in the plane of a and c, with a mean of 4.30. Well below the gap and above the vibrations, the mean gives a refractive index of 2.074, and the birefringence is 0.012.", "Born charges in e, as means over directions, with their range over an element's sites: Ca +2.50 to +2.61, Ta +6.48 to +7.45, O −3.00 to −2.37.", "The static permittivity is too unsure to count as a result. A vibration at Γ is imaginary, at 38i cm⁻¹, so in r²SCAN+D4 the crystal would distort, unless zero-point motion or heat holds it. The ions' response holds only at a minimum. Moving the atoms along the vibration at 38i cm⁻¹ would lower the space group to P1. From the electrons and the real vibrations alone, the static permittivity would be 68.4 along b, and from 47.0 to 63.1 in the plane of a and c, with a mean of 59.5.", "Optical vibrations at Γ, without the longitudinal shift, run from 38i to 937 cm⁻¹, and number 459. The lowest one's kinetic energy is 78% Ca and 16% O, and the highest one's 100% O. With the field that a long polar wave brings, the highest frequency in any direction is 937 cm⁻¹.", "By site, the lowest vibration's kinetic energy is 69% Ca2 and 12% O44."], "on_the_method": {"caveats": ["The static permittivity is too unsure to count as a result. A vibration at Γ is imaginary, at 38i cm⁻¹, so in r²SCAN+D4 the crystal would distort, unless zero-point motion or heat holds it."]}}, "run_times": {"this_calculation": ["Our DFT code, r²SCAN+D4 finite-difference Γ-point phonons with their ground state (154 atoms, 9 k-points): 5.4 h on 16 vCPUs (AMD EPYC).", "Our DFT code, r²SCAN DFPT permittivity and Born charges with their ground state (154 atoms, 9 k-points, further k-points of its own for the field's response): 4.6 min on 16 vCPUs (AMD EPYC).", "Together these used 87 vCPU-hours."]}}